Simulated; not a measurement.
{"formula": "Ag5VO4F2", "space_group": "Amm2", "property": "band gap under pressure", "method": {"name": "r²SCAN, from cells of slightly less and more volume with the shape and atoms relaxed, at 0 K", "program": "dft", "known_error": "In our tests of r²SCAN on nine mostly stiff crystals without moments, the gap's dE/d ln V was on average 1.0 eV from the measured one and its dE/dP 7 meV per GPa, though a soft crystal's error per GPa can be many times that."}, "notes": ["The remaining notes are on the crystal's structure and ground state.", "r²SCAN puts Cu's and Ag's filled d levels too high, so such a compound's gap is typically 0.8 to 1.5 eV too narrow, and can close."], "caution": "Some of these results are doubtful; see the notes after them.", "structure": {"cell": {"a": 6.962, "b": 8.994, "c": 5.486}, "sites": [["Ag", "2a", 0, 0, 0], ["Ag", "8f", 0.2508, 0.1645, 0.3723], ["V", "2b", 0.5, 0, 0.8457], ["O", "4c", 0.3033, 0, 0.0364], ["O", "4e", 0.5, 0.1568, 0.6656], ["F", "4d", 0, 0.1875, 0.6635]], "relaxed_in": "r²SCAN", "starting_structure": "a calculated one from the Alexandria database"}, "values": {"gap_slope_with_pressure_meV_per_GPa": 16.3, "gap_slope_with_log_volume_eV": -1.06, "least_direct_gap_slope_with_log_volume_eV": -0.36, "hydrostatic_bulk_modulus_GPa": 64.8}, "ground_state": {"method": "r²SCAN", "program": "dft", "energy_above_hull_meV_per_atom": 24, "band_gap_eV": 1.02, "magnetic_order": "none"}, "notes_on_the_results": {"notes": ["With 2% less and more volume (steps of 0.02 in ln V), and the shape and atoms relaxed, the pressure changes by +1.37 and −1.22 GPa, which is a bulk modulus of 64.8 GPa. Each 1% of volume changes a by 0.04%, b by 0.86% and c by 0.10%.", "The r²SCAN gap changes by +23 meV when squeezed and by −19 meV when stretched, so dE/d ln V is −1.06 eV and dE/dP is 16.3 meV per GPa.", "The least direct gap changes by +6 meV when squeezed and by −9 meV when stretched, so its dE/d ln V is −0.36 eV and its dE/dP is 5.6 meV per GPa.", "In this method a strain lowers the structure's energy, so it is mechanically unstable, and these results are for it with its symmetry kept.", "A slope of under 1 eV in the volume is within the method's error, so even its sign is unsure."]}, "run_times": {"this_property": ["r²SCAN relaxation in a fixed cell, 8 runs (12 atoms, 240 k-points): from 10 s (5 steps) to 29 s (6 steps) on 16 vCPUs (AMD EPYC), summing to 2.3 min.", "r²SCAN single point with band energies, 3 runs (12 atoms, 60 k-points, bands at 33 k-points): 13 to 17 s each on 4 vCPUs (AMD EPYC), summing to 45 s.", "Together these used 40 vCPU-minutes."]}}